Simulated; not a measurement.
{"formula": "EuSe", "space_group": "Fm-3m", "property": "relaxed structure and ground state", "method": {"name": "LAK", "program": "VASP 6.6.1", "in_general": "The crystal is relaxed with density functional theory in VASP, a plane-wave PAW code, using LAK, a meta-GGA functional, with spin. DFT starts from a learned potential's guess (PET-MAD or PET-OMat) where that lies near the starting structure, and from the starting structure too where the guess goes far. A few collinear magnetic orders are tried wherever a moment survives, and the relaxation keeps the starting symmetry unless such an order lowers it. All this is at 0 K, for perfectly ordered crystals, without zero-point energy, spin–orbit coupling, a Hubbard U or long-range dispersion forces. VASP gives the energies, forces and stresses, and our own optimiser moves the atoms and the cell, with the stress corrected for the finite cutoff.", "caveats": ["The ground state's runs didn't search the filling of the open d or f shell, so a state of lower energy, perhaps with a gap, may have been missed."]}, "caution": "Some of these results are doubtful; see the notes after them.", "structure": {"cell": {"a": 6.216}, "sites": [["Eu", "4a", 0, 0, 0], ["Se", "4b", 0.5, 0.5, 0.5]], "relaxed_in": "LAK", "starting_structure": "a measured one from the Crystallography Open Database", "before_relaxation": {"space_group": "Fm-3m", "cell": {"a": 6.191}, "sites": [["Eu", "4a", 0, 0, 0], ["Se", "4b", 0.5, 0.5, 0.5]]}}, "values": {"volume_Å3_per_atom": 30.03, "density_g_per_cm3": 6.39, "formation_energy_eV_per_atom": -2.184, "band_gap_eV": 0.0, "magnetic_order": "ferromagnetic", "net_spin_moment_μB_per_formula_unit": 7.0, "largest_atomic_spin_moment_μB": 6.88}, "measured": ["Measured at an unlisted temperature: a = 6.191 Å (Wyckoff, Crystal Structures, volume 1, 1963; COD 9008634). The relaxed volume is 1.2% larger."], "notes_on_the_results": {"notes": ["Relaxed EuSe: space group Fm-3m, 2 atoms in the primitive cell, 30.03 Å³ per atom, 6.39 g/cm³", "Neighbours: Eu has 6 Se at 3.11 Å [EuSe₆ octahedron]. Se has 6 Eu at 3.11 Å.", "Formation energy: −2.184 eV per atom, from hcp Eu (space group P6_3/mmc, ferromagnetic in LAK; LAK puts this form 55 meV per atom lower than bcc Eu) and trigonal Se (space group P3_121).", "Magnetism: ferromagnetic, with a net moment of 7.00 μB per formula unit (μ₀M = 1.358 T). The pairs that Se bridges at over 140° are Eu–Se–Eu at 6.22 Å (180°). The moments within atomic spheres, whose radii are about 0.4 of each atom's shortest bond and so grow with it, are Eu 6.88, Se −0.09 μB.", "This is the lowest state found from five collinear starts. On the structure relaxed from parallel spins, rougher runs with fewer k-points give the states these energies in meV per Eu, by the share of Eu–Eu pairs that are opposed: parallel, 0; 1/3 at 4.39 Å and 1/3 at 6.21 Å, +11.2; half at 4.39 Å and all at 6.21 Å, +13.9; 2/3 at 4.39 Å and 1/3 at 6.21 Å, +21. With each relaxed and with the full k-points, the best other state of short period lies 12.4 meV per Eu higher. An order that turns over less often, as with two layers up and two down, or unevenly, as with one spin in four, lies closer to parallel spins, at +10.2 meV per Eu with the full k-points, but isn't counted as the best other state. The list leaves out further states, from +21 up.", "Band gap (LAK): none, as the valence and conduction bands overlap, by at least 0.15 eV. The density of states at the Fermi level, averaged over about 0.1 eV, is 0.18 per eV per atom. Its spin polarisation is 100%, in favour of the majority spin. It is a half-metal: the minority spin has a gap of 2.85 eV, with the Fermi level 2.62 eV above the gap's lower edge. But LAK puts europium's filled 4f states too high, which often closes a gap, and makes what is said of the two spins unreliable. The electrons here nearly fill whole bands, so the real crystal may well be a semiconductor."], "on_the_method": {"caveats": ["The density of states at the Fermi level, averaged over about 0.1 eV, is 0.18 per eV per atom. Its spin polarisation is 100%, in favour of the majority spin. It is a half-metal: the minority spin has a gap of 2.85 eV, with the Fermi level 2.62 eV above the gap's lower edge. But LAK puts europium's filled 4f states too high, which often closes a gap, and makes what is said of the two spins unreliable."]}}, "run_times": {"this_calculation": ["VASP, LAK single point, 7 runs (spin-polarised, light settings): from 1.8 min (2 atoms, 9×9×9 k-mesh) to 8.9 min (8 atoms, 216 k-points) on 4 vCPUs (AMD EPYC), summing to 35 min.", "VASP, LAK single point (8 atoms, 432 k-points, spin-polarised): 12 min on 16 vCPUs (AMD EPYC).", "The learned potential PET-OMat, finite-difference Hessian to precondition DFT's relaxation, 4 runs: from 9 s (2 atoms) to 16 s (8 atoms) on 4 vCPUs (AMD EPYC), summing to 43 s.", "VASP, LAK relaxation, 2 runs (2 atoms, spin-polarised): 6.6 min (12×12×12 k-mesh, 3 steps) and 11 min (1,024 k-points, 4 steps) on 4 vCPUs (AMD EPYC).", "VASP, LAK relaxation, 2 runs (spin-polarised, 3 steps): 10 min (4 atoms, 864 k-points) and 27 min (8 atoms, 432 k-points) on 16 vCPUs (Intel Xeon).", "VASP, LAK single point with band energies, 2 runs (2 atoms, 12×12×12 k-mesh, bands at 335 k-points, spin-polarised): 12 min each on 4 vCPUs (AMD EPYC).", "Together these used 18 vCPU-hours."]}}